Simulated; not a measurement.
{"formula": "LaAu2GaAl", "space_group": "P4/nmm", "property": "electric field gradients and quadrupole couplings", "method": {"name": "r²SCAN", "program": "dft", "known_error": "These runs use's own PAW data, which differ from the ground state's."}, "notes": ["The gradients are for atoms at rest. Vzz is the tensor's principal value of largest size. A coupling is the size of eQVzz/h, for the isotope's tabulated quadrupole moment Q (Stone, IAEA, INDC(NDS)-0833, 2021). A site's number counts its element's sites in the structure's order.", "Spin–orbit coupling is left out, which can move the gradients at and beside Au. In our tests it moved some heavy elements' by next to nothing, and Bi's in Bi₂Se₃ by over half."], "caution": "Some of these results are doubtful; see the notes after them.", "values": {"sites": {"La": {"Vzz_1e21_V_per_m2": 5.74, "asymmetry": 0.0, "isotope": "139La", "quadrupole_coupling_size_MHz": 28.6, "highest_NQR_line_MHz": 6.13}, "Au1": {"Vzz_1e21_V_per_m2": -9.09, "asymmetry": 0.0, "Vzz_axis": "along c", "isotope": "197Au", "quadrupole_coupling_size_MHz": 120, "highest_NQR_line_MHz": 60.1}, "Au2": {"Vzz_1e21_V_per_m2": 2.55, "asymmetry": 0.0, "Vzz_axis": "along c (towards a neighbouring Al)", "isotope": "197Au", "quadrupole_coupling_size_MHz": 33.7, "highest_NQR_line_MHz": 16.9}, "Ga": {"Vzz_1e21_V_per_m2": -4.14, "asymmetry": 0.0, "isotope": "69Ga", "quadrupole_coupling_size_MHz": 17.1, "highest_NQR_line_MHz": 8.56}, "Al": {"Vzz_1e21_V_per_m2": -0.18, "asymmetry": 0.0, "isotope": "27Al", "quadrupole_coupling_size_MHz": 0.629, "highest_NQR_line_MHz": 0.189}}}, "structure": {"origin_choice": 2, "cell": {"a": 4.479, "c": 10.379}, "sites": [["La", "2c", 0.25, 0.25, 0.2552], ["Au", "2a", 0.75, 0.25, 0], ["Au", "2c", 0.25, 0.25, 0.6321], ["Ga", "2b", 0.75, 0.25, 0.5], ["Al", "2c", 0.25, 0.25, 0.8744]], "relaxed_in": "r²SCAN", "starting_structure": "a calculated one from the Open Quantum Materials Database"}, "ground_state": {"method": "r²SCAN", "program": "dft", "energy_above_hull_meV_per_atom": 10, "magnetic_order": "none"}, "notes_on_the_results": {"notes": ["At Au2, a coarser mesh of k-points changes the gradient by 16%.", "By Löwdin's projections in the DFT code, Au1's d orbitals hold 9.59 electrons, and dxy + dx²−y² − (dxz + dyz)/2 − dz² is +0.01, with z along the axis of Vzz; Au2's d orbitals hold 9.51 electrons, and dxy + dx²−y² − (dxz + dyz)/2 − dz² is −0.01, with z along the axis of Vzz. These counts move charge from anions to cations, so they compare only between sites with like neighbours, and to about 0.03 electron. A positive imbalance makes Vzz more positive, but uneven p orbitals, which aren't counted, often outweigh it.", "The gradient at Au1 and Au2 is less sure than the known error says. Those of linear gold(I) were 11 to 38% too small, and those of square-planar gold(III) up to 1.9 mm/s off, most of all where the measured one is near zero.", "At La, Ga and Al, a coarser mesh of k-points may change the gradient by up to a quarter, or by 0.04 × 10²¹ V/m² where it is small.", "The remaining notes are on the crystal's structure and ground state.", "The crystal lies 10 meV per atom above another structure of this formula, one from OQMD in space group P4/nmm too but with its atoms arranged differently."]}, "run_times": {"this_property": ["r²SCAN single point with electric field gradients (10 atoms, 1,960 k-points): 2.2 min on 4 vCPUs (Intel Xeon).", "r²SCAN single point with electric field gradients on a coarser k-mesh as a check (10 atoms, 864 k-points): 38 s on 4 vCPUs (Intel Xeon).", "r²SCAN single point (10 atoms, 432 k-points): 20 s on 4 vCPUs (AMD EPYC).", "Together these used 13 vCPU-minutes."]}}